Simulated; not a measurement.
{"formula": "SnSe2", "space_group": "P6_3mc", "property": "Seebeck coefficient against doping and temperature", "of": {"carriers": "holes"}, "method": {"name": "Boltzmann equation at a constant relaxation time, on HSE06's bands with spin–orbit coupling, as our own script fitted them to its levels and r²SCAN's", "program": "The DFT code and BoltzTraP2 26.3.1", "known_error": "In our tests on 16 doped crystals with gaps under 1 eV in r²SCAN, it missed 66 measured coefficients by 20 μV/K in the median, and nine in ten by under 70. Our checks add no k-points between the lines that a note describes, so a value can occasionally be off by several times what they show, above all where many bands cross near an edge, as in a supercell."}, "notes": ["Each mass is that of one parabolic band with as many holes and the same conductivity or Seebeck coefficient. Those are of the holes alone, and count the undoped crystal's own among them.", "The values without an axis are for grains of all orientations side by side.", "While one sign of carrier conducts, the coefficient depends on how the relaxation time changes with energy, and not on its length. The second set of values has scattering in proportion to the density of states, which in doped crystals missed measurements by more, nearly always falling short, and sometimes had the wrong sign.", "Doping only moves the Fermi level in the static crystal's bands, which is crude at 10²¹ per cm³. Phonon drag and polarons are left out, and whether the crystal can be so doped or so heated isn't calculated."], "caution": "Some of these results are doubtful; see the notes after them.", "structure": {"cell": {"a": 3.825, "c": 12.457}, "sites": [["Sn", "2b", "1/3", "2/3", 0], ["Se", "2a", 0, 0, 0.1267], ["Se", "2b", "1/3", "2/3", 0.3735]], "relaxed_in": "r²SCAN+rVV10", "starting_structure": "a calculated one from the Alexandria database"}, "values": {"net_doping_per_cm3": [1e+18, 1e+19, 1e+20, 1e+21], "seebeck_coefficient_microvolt_per_K": {"300 K": [602, 404, 215, 74], "600 K": [710, 512, 317, 148], "900 K": [252, 574, 387, 206]}, "seebeck_coefficient_with_scattering_by_density_of_states_microvolt_per_K": {"300 K": [534, 337, 148, 29], "600 K": [635, 440, 245, 83], "900 K": [-464, 434, 311, 137]}, "seebeck_coefficient_by_axis_microvolt_per_K": {"a": {"300 K": [589, 392, 202, 70], "600 K": [705, 508, 314, 155], "900 K": [175, 578, 394, 219]}, "c": {"300 K": [625, 428, 238, 80], "600 K": [717, 519, 322, 139], "900 K": [398, 567, 375, 187]}}, "conductivity_over_relaxation_time_1e18_per_ohm_m_s": {"300 K": [0.032, 0.32, 2.9, 18], "600 K": [0.02, 0.2, 2.0, 16], "900 K": [0.027, 0.16, 1.6, 14]}, "conductivity_over_relaxation_time_by_axis_1e18_per_ohm_m_s": {"a": {"300 K": [0.032, 0.31, 2.8, 15], "600 K": [0.018, 0.18, 1.8, 14], "900 K": [0.026, 0.15, 1.4, 13]}, "c": {"300 K": [0.033, 0.33, 3.2, 24], "600 K": [0.024, 0.24, 2.4, 20], "900 K": [0.028, 0.19, 1.9, 17]}}, "undoped_seebeck_coefficient_microvolt_per_K": {"600 K": -568, "900 K": -428}, "undoped_seebeck_coefficient_with_scattering_by_density_of_states_microvolt_per_K": {"600 K": -867, "900 K": -597}, "undoped_seebeck_coefficient_by_axis_microvolt_per_K": {"a": {"600 K": -636, "900 K": -476}, "c": {"600 K": -400, "900 K": -299}}, "undoped_conductivity_over_relaxation_time_1e18_per_ohm_m_s": {"600 K": 0.00066, "900 K": 0.034}, "undoped_conductivity_over_relaxation_time_by_axis_1e18_per_ohm_m_s": {"a": {"600 K": 0.00071, "900 K": 0.037}, "c": {"600 K": 0.00057, "900 K": 0.028}}, "undoped_carriers_of_each_sign_per_cm3": {"600 K": 6200000000000000.0, "900 K": 3.5e+17}, "fermi_level_below_the_valence_band_top_eV": {"300 K": [-0.12, -0.06, 0.0, 0.1], "600 K": [-0.31, -0.19, -0.07, 0.08], "900 K": [-0.52, -0.34, -0.16, 0.04]}, "conductivity_mass_in_electron_masses": {"300 K": [0.87, 0.88, 0.96, 1.6], "600 K": [1.4, 1.4, 1.4, 1.8], "900 K": [1.8, 1.8, 1.8, 2.0]}, "seebeck_mass_in_electron_masses": {"300 K": [2.3, 2.3, 2.4, 2.6], "600 K": [2.7, 2.7, 2.7, 3.0], "900 K": [3.1, 3.1, 3.1, 3.4]}, "highest_power_factor_over_relaxation_time_1e10_W_per_m_K2_s": {"300 K": 15, "600 K": 34, "900 K": 60}, "doping_at_that_power_factor_per_cm3": {"300 K": 2e+20, "600 K": 1e+21, "900 K": 1e+21}, "seebeck_coefficient_at_that_power_factor_microvolt_per_K": {"300 K": 164, "600 K": 148, "900 K": 206}, "gap_of_these_bands_eV": 1.03}, "ground_state": {"method": "r²SCAN+rVV10", "program": "dft", "energy_above_hull_meV_per_atom": 0, "magnetic_order": "none"}, "notes_on_the_results": {"notes": ["The bands are r²SCAN's, corrected by a fit to HSE06's own levels at 52 k-points. Near the edges the fit misses a point that is left out of it by about 9 meV, on average.", "The bands have a gap of 1.03 eV, against a gap of 0.70 eV in r²SCAN with spin–orbit coupling.", "The sums count the calculated bands' states within 1.2 eV of the band edges, with BoltzTraP2's limit on the Fermi function's argument (fd._FD_XMAX) set to 60. For the second set, our script finds the mean squared velocity at each energy in bins of 0.005 meV, on up to eight randomly shifted k-meshes.", "BoltzTraP2 interpolated the bands from 357 k-points that symmetry leaves distinct, and misses further points near the edges by about 2 meV. The crystal's lattice planes lie up to 12.5 Å apart, so each k-point near a band edge was put on a line of 12 across the zone, at right angles to those planes. As a check, the sums were repeated with lines of half as many, and with a Fourier series that is smoother from one line to the next, each time with other random shifts. That changes the given tables of Seebeck coefficients and conductivities by 2% or less, with a coefficient's size taken as at least 86 μV/K and at most 500.", "The undoped crystal's own electrons and holes change the coefficient by 10 μV/K or more up to 10¹⁸ per cm³ at 900 K, and the second set's often at heavier doping and lower temperature too. Those values hang on the gap, and on giving electrons and holes the same relaxation time.", "The undoped values hang on the gap, and the coefficient above all on the assumption that electrons and holes have the same relaxation time. At 600 K they hold only for a perfect crystal, since a real one's defects can outnumber so few carriers. At 300 K so few carriers cross the gap that they aren't given.", "The highest power factor is sought among the dopings of 10¹⁷ to 10²¹ per cm³ that give the coefficient the carriers' own sign, and leave the Fermi level within 0.5 eV of the gap. At 600 and 900 K it is still rising at one of those limits.", "The remaining notes are on the crystal's structure and ground state.", "At its size, the gap in r²SCAN+rVV10 is typically 20 to 40% too narrow, by our tests, and can be under half the real one."]}, "run_times": {"this_property": ["r²SCAN single point, 2 runs (6 atoms): 4 s (72 k-points) and 6 s (300 k-points) on 4 vCPUs (AMD EPYC).", "r²SCAN single point with band energies, 2 runs (6 atoms, 192 k-points): 10 s (bands at 91 k-points) and 10 s (bands at 15 k-points) on 4 vCPUs (AMD EPYC).", "r²SCAN+SOC single point with band energies, 4 runs (6 atoms, 192 k-points): from 12 s (bands at 28 k-points) to 19 s (bands at 92 k-points) on 16 vCPUs (AMD EPYC), summing to 55 s.", "r²SCAN+SOC single point with band energies, 2 runs (6 atoms, 192 k-points): 23 s (bands at 9 k-points) and 24 s (bands at 10 k-points) on 4 vCPUs (AMD EPYC).", "Gaussian-process model of a hybrid's correction to the bands, 4 runs: 1 to 2 s each on 4 vCPUs (AMD EPYC), summing to 7 s.", "HSE06+SOC single point with band energies, 3 runs (6 atoms, 50 k-points, light settings): from 1.9 min (bands at 12 k-points) to 2.5 min (bands at 18 k-points) on 16 vCPUs (AMD EPYC), summing to 6.7 min.", "r²SCAN+SOC single point with band energies, 2 runs (6 atoms, 192 k-points): 36 s (bands at 106 k-points) and 39 s (bands at 105 k-points) on 16 vCPUs (Intel Xeon).", "BoltzTraP2, band interpolation and Boltzmann transport, 3 runs (6 atoms, 22 bands): from 26 s to 29 s (both of those: 357 irreducible k-points) on 4 vCPUs (AMD EPYC), summing to 82 s.", "Together these used 2.6 vCPU-hours."]}}